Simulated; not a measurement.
{"series": "Ta through sheets with one metal vacancy", "what_changes": "the sheet", "about": "These values are gathered from the members' own records, and the series may have further members that aren't given here. A pair of members is compared in the methods that have both. The methods disagree on it if two put it in opposite orders, each by more than any stated margin, and it's otherwise too close to tell if one is within that margin. Signs are counted likewise. A percentage is null where the mean size is within the margin. Agreement between methods doesn't show that they're right.", "quantities": [{"quantity": "the barrier for one neutral atom to pass through, from where it lands on the upper face (0 where it falls into the opening; a low one can hide a deep trap, as it leaves out the energy to get away), in eV", "methods_and_checks": ["Plane-wave PAW DFT in our DFT code, on a neutral, free-standing sheet. r²SCAN+rVV10 (in TaS₂ and NbS₂, rev-vdW-DF2) relaxed the minima and paths, which the learned potential PET-MAD-S 1.6 proposed, and the other functionals are single points at its structures. The barriers are unchecked, as we found no measured one for a metal's passage through a known opening. Against related measurements, mostly on supported sheets or bulk crystals, r²SCAN+rVV10 missed two of our marks. Taking a top under the free atom's energy plus 0.3 eV as passable, it gave 4 of 5 reported outcomes (3 of them inferred with DFT's help), but not the only one that was blocked, Au at bilayer silica. For K on graphene it gave a binding 46% (0.46 eV) stronger, and a height just over 7% lower, than those on graphite, against marks of 25% and 7%. It met our marks on 6 bond lengths in graphene's holes (1.2% off on average; 4 are EXAFS fits of N-doped carbon powders) and on adatoms' sites and magnetism (5 of 6 right, but not Co's site). The search can miss a lower path or minimum. A second one, with other random starts and twice the effort, moved 5 of 58 random cases' barriers by over 0.1 eV: one down by 0.4 eV (53%), and four up by 8 to 14%. Another learned potential led DFT to a barrier over 0.1 eV lower in 2 of 27 (by 4 to 5%), and to such a deeper minimum in 1 of 28 (by 7% of its binding). Cells about twice as large moved 10 barriers by 0.05 eV on average (1.5% of their mean, but 45% of the smallest), and their binding energies by up to 7%, though the cases that depend most on the k-mesh weren't among them. In 4 cases VASP, on the same structures, differed by up to 0.02 eV in the barrier (at most 8%) and up to 0.13 eV in the binding energy (29% of that one)."], "members": [{"member": "monolayer 1H-MoSe₂", "note": "From above the atom relaxes as far as it does from below, so no barrier was found on the way in. What holds it back is the depth of its minimum. In r²SCAN+rVV10 the opening holds the atom 12.2 eV more tightly than the perfect sheet does, so getting away costs more than passing.", "r²SCAN+rVV10": 0.0}, {"member": "monolayer 1H-MoS₂", "note": "From above the atom relaxes as far as it does from below, so no barrier was found on the way in. What holds it back is the depth of its minimum. In r²SCAN+rVV10 the opening holds the atom 13.1 eV more tightly than the perfect sheet does, so getting away costs more than passing.", "r²SCAN+rVV10": 0.0}, {"member": "monolayer 1H-MoTe₂", "note": "A trap lies on the path, out of which the atom has to climb about 7.5 eV in r²SCAN+rVV10, more than the barrier from above. In r²SCAN+rVV10 the opening holds the atom 9.9 eV more tightly than the perfect sheet does, so getting away costs more than passing.", "r²SCAN+rVV10": 0.11, "HSE06+rVV10": 0.01, "rev-vdW-DF2": 0.09, "RPBE": 0.12}, {"member": "monolayer 1H-TaS₂", "note": "From above the atom relaxes as far as it does from below, so no barrier was found on the way in. What holds it back is the depth of its minimum. Another drop stopped further out, at a height of 2.2 Å and 5.4 eV higher in rev-vdW-DF2, and the hop in from there wasn't climbed. In rev-vdW-DF2 the opening holds the atom 6.3 eV more tightly than the perfect sheet does, so getting away costs more than passing.", "rev-vdW-DF2": 0.0}, {"member": "monolayer 1H-WSe₂", "note": "From above the atom relaxes as far as it does from below, so no barrier was found on the way in. What holds it back is the depth of its minimum. In r²SCAN+rVV10 the opening holds the atom 12.6 eV more tightly than the perfect sheet does, so getting away costs more than passing.", "r²SCAN+rVV10": 0.0}, {"member": "monolayer 1H-WS₂", "note": "From above the atom relaxes as far as it does from below, so no barrier was found on the way in. What holds it back is the depth of its minimum. In r²SCAN+rVV10 the opening holds the atom 13.4 eV more tightly than the perfect sheet does, so getting away costs more than passing.", "r²SCAN+rVV10": 0.0}, {"member": "monolayer 1T-PtSe₂", "note": "From above the atom relaxes as far as it does from below, so no barrier was found on the way in. What holds it back is the depth of its minimum. From below, another drop stopped further out, at a height of -1.0 Å and 5.3 eV higher in r²SCAN+rVV10, and the hop in from there wasn't climbed.", "r²SCAN+rVV10": 0.0}]}, {"quantity": "the atom's binding energy in the deepest minimum that was found at the opening with the sheet's atoms in their places, from the free atom (positive where it binds), in eV", "methods_and_checks": ["Plane-wave PAW DFT in our DFT code, on a neutral, free-standing sheet. r²SCAN+rVV10 (in TaS₂ and NbS₂, rev-vdW-DF2) relaxed the minima and paths, which the learned potential PET-MAD-S 1.6 proposed, and the other functionals are single points at its structures. The barriers are unchecked, as we found no measured one for a metal's passage through a known opening. Against related measurements, mostly on supported sheets or bulk crystals, r²SCAN+rVV10 missed two of our marks. Taking a top under the free atom's energy plus 0.3 eV as passable, it gave 4 of 5 reported outcomes (3 of them inferred with DFT's help), but not the only one that was blocked, Au at bilayer silica. For K on graphene it gave a binding 46% (0.46 eV) stronger, and a height just over 7% lower, than those on graphite, against marks of 25% and 7%. It met our marks on 6 bond lengths in graphene's holes (1.2% off on average; 4 are EXAFS fits of N-doped carbon powders) and on adatoms' sites and magnetism (5 of 6 right, but not Co's site). The search can miss a lower path or minimum. A second one, with other random starts and twice the effort, moved 5 of 58 random cases' barriers by over 0.1 eV: one down by 0.4 eV (53%), and four up by 8 to 14%. Another learned potential led DFT to a barrier over 0.1 eV lower in 2 of 27 (by 4 to 5%), and to such a deeper minimum in 1 of 28 (by 7% of its binding). Cells about twice as large moved 10 barriers by 0.05 eV on average (1.5% of their mean, but 45% of the smallest), and their binding energies by up to 7%, though the cases that depend most on the k-mesh weren't among them. In 4 cases VASP, on the same structures, differed by up to 0.02 eV in the barrier (at most 8%) and up to 0.13 eV in the binding energy (29% of that one)."], "members": [{"member": "monolayer 1H-MoSe₂", "r²SCAN+rVV10": 14.7, "HSE06+rVV10": 15.27, "rev-vdW-DF2": 14.28, "RPBE": 13.34}, {"member": "monolayer 1H-MoS₂", "r²SCAN+rVV10": 16.2, "HSE06+rVV10": 17.04, "rev-vdW-DF2": 15.63, "RPBE": 14.6}, {"member": "monolayer 1H-MoTe₂", "r²SCAN+rVV10": 12.31, "HSE06+rVV10": 12.65, "rev-vdW-DF2": 12.1, "RPBE": 11.25}, {"member": "monolayer 1H-TaS₂", "rev-vdW-DF2": 13.68, "r²SCAN+rVV10": 14.23, "RPBE": 12.84}, {"member": "monolayer 1H-WSe₂", "r²SCAN+rVV10": 14.54, "HSE06+rVV10": 15.2, "rev-vdW-DF2": 14.05, "RPBE": 13.11}, {"member": "monolayer 1H-WS₂", "r²SCAN+rVV10": 15.72, "HSE06+rVV10": 16.43, "rev-vdW-DF2": 15.23, "RPBE": 14.19}, {"member": "monolayer 1T-PtSe₂", "r²SCAN+rVV10": 12.33, "HSE06+rVV10": 12.48, "rev-vdW-DF2": 11.63, "RPBE": 10.83}], "agreement": {"margin": 0.1, "all methods": {"on_each_member's_sign": {"agree": 7, "disagree": 0}, "on_each_pair's_order": {"agree": 19, "disagree": 0, "too_close_to_tell": 2}}, "rev-vdW-DF2 against r²SCAN+rVV10": {"on_each_member's_sign": {"agree": 7, "disagree": 0}, "on_each_pair's_order": {"agree": 20, "disagree": 0, "too_close_to_tell": 1}, "mean_difference": -0.49, "mean_absolute_difference_as_percent_of_the_mean_size": 3.4, "mean_absolute_difference_in_changes_between_members_as_percent_of_their_mean_size": 9.7}, "RPBE against r²SCAN+rVV10": {"on_each_member's_sign": {"agree": 7, "disagree": 0}, "on_each_pair's_order": {"agree": 20, "disagree": 0, "too_close_to_tell": 1}, "mean_difference": -1.41, "mean_absolute_difference_as_percent_of_the_mean_size": 9.9, "mean_absolute_difference_in_changes_between_members_as_percent_of_their_mean_size": 10.9}, "HSE06+rVV10 against r²SCAN+rVV10": {"on_each_member's_sign": {"agree": 6, "disagree": 0}, "on_each_pair's_order": {"agree": 13, "disagree": 0, "too_close_to_tell": 2}, "mean_difference": 0.545, "mean_absolute_difference_as_percent_of_the_mean_size": 3.8, "mean_absolute_difference_in_changes_between_members_as_percent_of_their_mean_size": 15.6}}}]}